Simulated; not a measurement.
{"formula": "Y3In3TiS8", "space_group": "R-3m", "property": "Seebeck coefficient against doping and temperature", "of": {"carriers": "holes"}, "method": {"name": "Boltzmann equation at a constant relaxation time, on r²SCAN's bands with spin–orbit coupling and without rVV10", "program": "The DFT code and BoltzTraP2 26.3.1", "known_error": "In our tests on six undoped semimetals at 300 K, it had the wrong sign in four, and missed the measured coefficients by 9 to 177 μV/K. In later tests with the DFT code on ScAs and WSi₂, whose bands overlap by over 1 eV, it had the right signs, and missed their small coefficients by up to 7 μV/K. In our tests on 18 doped crystals with gaps under 1 eV in r²SCAN, it missed 76 measured coefficients by 24 μV/K in the median, and nine in ten by under 100."}, "notes": ["BoltzTraP2 interpolated the bands from 107 k-points that symmetry leaves distinct, and misses further points near the edges by about 3 meV.", "The undoped values hang on the gap, and the coefficient above all on the assumption that electrons and holes have the same relaxation time.", "Each mass is that of one parabolic band with as many holes and the same conductivity or Seebeck coefficient. Those are of the holes alone, and count the undoped crystal's own among them.", "The values without an axis are for grains of all orientations side by side.", "While one sign of carrier conducts, the coefficient depends on how the relaxation time changes with energy, and not on its length. The second set of values has scattering in proportion to the density of states, which in doped crystals missed measurements by more, nearly always falling short, and sometimes had the wrong sign.", "Doping only moves the Fermi level in the static crystal's bands, which is crude at 10²¹ per cm³. Phonon drag and polarons are left out, and whether the crystal can be so doped or so heated isn't calculated."], "caution": "Some of these results are doubtful; see the notes after them.", "structure": {"cell": {"a": 7.699, "c": 22.014}, "sites": [["Y", "9d", 0.5, 0, 0.5], ["In", "9e", 0.5, 0, 0], ["Ti", "3b", 0, 0, 0.5], ["S", "6c", 0, 0, 0.2359], ["S", "18h", 0.1523, 0.8477, 0.5656]], "relaxed_in": "r²SCAN+rVV10", "starting_structure": "a calculated one from the Alexandria database"}, "values": {"net_doping_per_cm3": [1e+18, 1e+19, 1e+20, 1e+21], "seebeck_coefficient_microvolt_per_K": {"300 K": [68, 97, 50, null], "600 K": [66, 79, 90, null], "900 K": [72, 78, 102, null]}, "seebeck_coefficient_with_scattering_by_density_of_states_microvolt_per_K": {"300 K": [110, 98, 25, null], "600 K": [107, 102, 53, null], "900 K": [98, 96, 68, null]}, "seebeck_coefficient_by_axis_microvolt_per_K": {"a": {"300 K": [-31, 39, 54, null], "600 K": [-19, 5, 89, null], "900 K": [8, 18, 85, null]}, "c": {"300 K": [147, 132, 48, null], "600 K": [136, 134, 91, null], "900 K": [123, 124, 113, null]}}, "conductivity_over_relaxation_time_1e18_per_ohm_m_s": {"300 K": [1.3, 1.6, 8.1, null], "600 K": [3.3, 3.5, 8.0, null], "900 K": [6.1, 6.3, 9.2, null]}, "conductivity_over_relaxation_time_by_axis_1e18_per_ohm_m_s": {"a": {"300 K": [0.85, 0.92, 4.3, null], "600 K": [2.3, 2.3, 4.4, null], "900 K": [4.1, 4.1, 5.3, null]}, "c": {"300 K": [2.1, 3.0, 16, null], "600 K": [5.5, 6.1, 15, null], "900 K": [10, 11, 17, null]}}, "undoped_seebeck_coefficient_microvolt_per_K": {"300 K": 63, "600 K": 65, "900 K": 71}, "undoped_seebeck_coefficient_with_scattering_by_density_of_states_microvolt_per_K": {"300 K": 111, "600 K": 107, "900 K": 99}, "undoped_seebeck_coefficient_by_axis_microvolt_per_K": {"a": {"300 K": -39, "600 K": -21, "900 K": 7}, "c": {"300 K": 148, "600 K": 136, "900 K": 123}}, "undoped_conductivity_over_relaxation_time_1e18_per_ohm_m_s": {"300 K": 1.3, "600 K": 3.3, "900 K": 6.1}, "undoped_conductivity_over_relaxation_time_by_axis_1e18_per_ohm_m_s": {"a": {"300 K": 0.85, "600 K": 2.3, "900 K": 4.1}, "c": {"300 K": 2.1, "600 K": 5.4, "900 K": 10}}, "undoped_carriers_of_each_sign_per_cm3": {"300 K": 8.7e+18, "600 K": 3e+19, "900 K": 6.4e+19}, "fermi_level_below_the_valence_band_top_eV": {"300 K": [0.01, 0.03, 0.18, null], "600 K": [0.05, 0.06, 0.17, null], "900 K": [0.09, 0.09, 0.17, null]}, "conductivity_mass_in_electron_masses": {"300 K": [0.26, 0.27, 0.35, null], "600 K": [0.32, 0.33, 0.36, null], "900 K": [0.37, 0.37, 0.39, null]}, "seebeck_mass_in_electron_masses": {"300 K": [0.34, 0.34, 0.36, null], "600 K": [0.36, 0.36, 0.37, null], "900 K": [0.38, 0.38, 0.4, null]}, "highest_power_factor_over_relaxation_time_1e10_W_per_m_K2_s": {"300 K": 2.5, "600 K": 6.9, "900 K": 16}, "doping_at_that_power_factor_per_cm3": {"300 K": 4e+19, "600 K": 6e+20, "900 K": 6e+20}, "seebeck_coefficient_at_that_power_factor_microvolt_per_K": {"300 K": 85, "600 K": 47, "900 K": 71}, "with_a_coefficient_of_at_least_100_microvolt_per_K": {"highest_power_factor_over_relaxation_time_1e10_W_per_m_K2_s": {"300 K": 2.2, "600 K": 5.7, "900 K": 11}, "doping_at_that_power_factor_per_cm3": {"300 K": 2e+19, "600 K": 6e+19, "900 K": 1e+20}, "seebeck_coefficient_at_that_power_factor_microvolt_per_K": {"300 K": 100, "600 K": 100, "900 K": 100}}, "gap_of_these_bands_eV": 0.01}, "ground_state": {"method": "r²SCAN+rVV10", "program": "dft", "energy_above_hull_meV_per_atom": 99, "magnetic_order": "none"}, "notes_on_the_results": {"notes": ["The undoped crystal's own electrons and holes change the coefficient by 10 μV/K or more up to 10¹⁹ per cm³ at 300 K, up to 10¹⁹ at 600 K and up to 10²⁰ at 900 K, and the second set's often at heavier doping and lower temperature too. Those values hang on the gap, and on giving electrons and holes the same relaxation time. r²SCAN usually makes a gap too narrow. HSE06 gives these bands a gap of 0.30 eV.", "The bands have a gap of 0.01 eV, against a gap or overlap of under 0.05 eV without spin–orbit coupling. A narrow gap or an overlap can change much with the method, and these results with it.", "Within 0.3 eV of their top, the valence bands have maxima at a point near k = (0, 0.07, 1.48) (one valley). Here k is in the reciprocal axes of the conventional cell. Valleys with a barrier of under 15 meV between them count as one.", "If the real crystal has a gap, even HSE06 may leave it too narrow or closed, since the structure was relaxed without one, which can move the bonds that set it.", "A null Seebeck coefficient at one doping is where the Fermi level would lie over 0.5 eV beyond the gap, which wasn't calculated.", "The highest power factor is sought among the dopings of 10¹⁷ to 10²¹ per cm³ that give the coefficient the carriers' own sign, and leave the Fermi level within 0.5 eV of the gap. At 600 and 900 K it is still rising at one of those limits. At 300, 600 and 900 K its coefficient is under 100 μV/K in size, so the carriers' own conduction of heat would leave a poor thermoelectric.", "The remaining notes are on the crystal's structure and ground state.", "The ground state's bands, in r²SCAN+rVV10, touch or overlap only slightly, and that functional can close a real gap."]}, "run_times": {"this_property": ["r²SCAN single point, 2 runs (15 atoms): 6 s (25 k-points) and 11 s (100 k-points) on 4 vCPUs (AMD EPYC).", "r²SCAN single point (15 atoms, 245 k-points): 7 s on 16 vCPUs (AMD EPYC).", "r²SCAN single point with band energies, 2 runs (15 atoms, 4×4×4 k-mesh): 7 s (bands at 62 k-points) and 17 s (bands at 250 k-points) on 16 vCPUs (AMD EPYC).", "r²SCAN single point with band energies, 2 runs (15 atoms, 4×4×4 k-mesh): 14 s (bands at 12 k-points) and 18 s (bands at 22 k-points) on 4 vCPUs (AMD EPYC).", "r²SCAN+SOC single point with band energies, 4 runs (15 atoms, 4×4×4 k-mesh): from 22 s (bands at 17 k-points) to 58 s (bands at 41 k-points) on 16 vCPUs (Intel Xeon), summing to 2.5 min.", "BoltzTraP2, band interpolation and Boltzmann transport (15 atoms, 6 bands, 107 irreducible k-points): 4 s on 4 vCPUs (Intel Xeon).", "BoltzTraP2, band interpolation and search for valleys (15 atoms, 6 bands, 107 irreducible k-points): 3 s on 4 vCPUs (Intel Xeon).", "Together these used 52 vCPU-minutes."]}}